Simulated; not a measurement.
{"material": "amorphous Ge₂₉Te₇₁", "family": "selector and phase-change alloys", "design": {"base": "Te", "second": "Ge", "second_percent": 29, "third": null, "third_percent": 0, "fourth": null, "fourth_percent": 0}, "nominal_atomic_percent": {"Ge": 29.0, "Te": 71.0}, "method": "One cell of this glass, which learned potentials quenched from the melt and DFT then relaxed. One cell's values scatter about the glass's. The melts were cooled under a load, which was chosen to bring six trial glasses near their measured densities. So fast a quench leaves more disorder than a real glass has, and the composition may really crystallise or unmix. VASP then calculated the cells in r²SCAN+rVV10 at one k-point, without spin. A cell counts as relaxed if no force is over 0.15 eV/Å. A learned potential proposes how the ions follow a strain or a field, and directions in which it slides are pinned. That can leave one cell's modulus a fifth too high. The moduli are Voigt's averages, an upper bound. Neighbours are counted within 0.4 Å of the sum of their covalent radii but not across four-membered rings, and their means are over the atoms. The mean bond length averages each kind of bond's median. The formation energy is from the elements' crystals and molecules, whose runs had their own cutoff and k-meshes, with no correction. The electrons' responses are plain r²SCAN's. The spectrum is of independent electrons on a finer mesh, with the empty bands raised by HSE06's shift. Tauc's line is fitted where α is 100,000 to 400,000 per cm. The index is at 1550 nm, from that spectrum alone. The index leaves out the defects' absorption, below the Tauc gap or under 0.25 eV in r²SCAN. A nearly gapless cell's index can be a fifth from the others'.", "check_against_measurements": {"summary": "Against measurements on chalcogenide films and glasses, this method's mean error, and its root-mean-square error in a change, were: density 3% low and 4% (32 cases, and 1 with no value); Young's modulus 14% low and 20% (32 cases); index 7% high and 11% (18 cases); dielectric constant κ 4% high and 24% (8 cases, and 2 with no value); Tauc gap 22% low and 29% (27 cases). Over amorphous materials of all sorts, they were 1% high and 2% for 50 bond lengths, and 1% high and 13% for 53 coordination numbers. Between like materials the Tauc gap did no better than predicting no change. There were too few cases to judge dielectric constant κ. No formation energy or thermal conductivity was compared.", "properties": {"density": {"bar": "met", "least_change_taken_as_resolved": "10%"}, "Young's modulus": {"bar": "missed, with an error in a change of 20%, against a bar of 13% and 44% for predicting no change", "least_change_taken_as_resolved": "22%"}, "refractive index": {"bar": "missed, with an error in a change of 11%, against a bar of 3.5% and 22% for predicting no change", "least_change_taken_as_resolved": "13%"}, "mean bond length": {"bar": "missed, with an error in a change of 2.7% among films, against a bar of 2% and 22% for predicting no change", "least_change_taken_as_resolved": "4%"}, "mean coordination number": {"bar": "missed, with an error in a change of 13% (15% among films), against a bar of 10% and 69% for predicting no change", "least_change_taken_as_resolved": "17%"}}, "failed": {"Tauc gap, between like materials": "an error in a change of 29%, against a bar of 9% and 24% for predicting no change"}}, "atoms_in_the_cell": {"Ge": 29, "Te": 71}, "density_g_per_cm3": 5.49, "youngs_modulus_gpa": 21.512, "mean_coordination": 2.58, "mean_bond_length_angstrom": 2.683, "formation_energy_ev_per_atom": 0.066, "bulk_modulus_gpa": 17.185, "shear_modulus_gpa": 8.329, "failures": [], "structure_from_the_learned_potential": {"cubic_cell_side_angstrom": 14.837, "positions_angstrom": {"Ge": [[4.925, 10.661, 8.657], [2.071, 2.428, 0.837], [0.564, 13.635, 11.885], [14.645, 9.614, 0.242], [0.656, 7.08, 9.358], [8.015, 3.388, 8.738], [1.857, 13.566, 4.978], [3.565, 4.86, 9.949], [4.3, 5.544, 3.486], [4.096, 8.856, 10.148], [1.416, 6.041, 1.15], [11.646, 8.869, 2.204], [9.501, 9.743, 14.485], [5.813, 14.697, 1.612], [6.165, 5.09, 12.192], [3.603, 8.873, 1.753], [9.268, 4.8, 12.046], [6.954, 1.574, 4.869], [12.809, 6.262, 14.396], [14.358, 14.175, 7.905], [9.712, 12.695, 13.459], [11.856, 13.882, 10.411], [9.651, 4.098, 5.886], [10.408, 0.57, 7.183], [7.62, 10.296, 11.193], [12.966, 13.798, 4.352], [4.405, 1.852, 4.833], [13.43, 2.626, 14.144], [6.211, 2.677, 11.682]], "Te": [[7.07, 10.091, 3.078], [2.25, 8.351, 14.452], [12.901, 7.153, 9.677], [14.075, 4.182, 5.745], [7.664, 6.066, 10.282], [1.052, 4.497, 9.504], [4.867, 2.617, 9.434], [11.486, 14.58, 2.371], [11.669, 14.504, 12.887], [7.903, 0.623, 7.869], [12.87, 3.256, 1.919], [10.159, 1.985, 14.539], [11.521, 13.053, 6.518], [3.5, 0.201, 6.674], [11.83, 4.736, 12.225], [2.652, 7.552, 3.763], [13.854, 12.192, 10.335], [12.235, 9.503, 8.436], [0.33, 4.793, 13.737], [8.751, 2.274, 11.195], [7.449, 9.97, 8.617], [9.871, 9.208, 11.951], [8.448, 12.823, 5.136], [10.484, 1.846, 4.912], [4.375, 12.433, 0.316], [3.721, 5.708, 12.395], [1.599, 8.927, 10.93], [12.121, 1.317, 9.073], [7.025, 4.352, 6.081], [5.462, 9.37, 12.336], [4.245, 10.562, 6.181], [1.556, 0.897, 8.942], [14.312, 11.821, 3.355], [2.995, 12.558, 11.85], [7.248, 11.259, 0.024], [9.876, 7.421, 0.959], [14.674, 0.574, 0.832], [10.613, 7.641, 6.416], [10.599, 4.461, 8.245], [13.973, 10.58, 5.894], [11.732, 10.933, 0.538], [0.433, 12.978, 14.427], [6.886, 6.032, 3.67], [7.756, 5.246, 14.177], [3.307, 11.306, 2.558], [14.83, 1.285, 11.417], [14.709, 0.609, 5.356], [9.979, 12.284, 2.803], [3.237, 4.135, 5.399], [5.558, 0.911, 13.49], [10.394, 5.874, 4.175], [13.389, 8.483, 12.974], [9.347, 3.343, 2.048], [5.985, 13.723, 4.193], [0.474, 3.799, 3.213], [4.742, 6.809, 8.596], [14.019, 7.822, 2.239], [13.986, 6.867, 5.92], [4.318, 13.07, 9.486], [10.925, 9.784, 4.617], [3.924, 4.805, 1.005], [3.317, 0.724, 2.629], [1.567, 7.632, 6.999], [1.226, 11.982, 7.197], [7.956, 13.014, 11.364], [2.875, 1.577, 13.22], [8.547, 14.519, 0.191], [6.684, 2.592, 2.261], [6.31, 8.794, 5.463], [6.093, 8.079, 1.367], [9.92, 12.432, 9.437]]}}, "structure_relaxed_by_dft": {"cubic_cell_side_angstrom": 15.004, "positions_angstrom": {"Ge": [[5.025, 10.803, 8.709], [2.08, 2.327, 0.849], [0.534, 13.703, 11.887], [14.907, 9.582, 0.433], [0.573, 7.243, 9.547], [8.127, 3.743, 8.87], [1.957, 13.631, 5.072], [3.582, 4.994, 10.029], [4.444, 5.583, 3.51], [4.219, 8.992, 10.172], [1.517, 6.016, 1.237], [11.791, 9.03, 2.237], [9.745, 9.803, 14.522], [5.767, 14.675, 1.709], [6.28, 5.155, 12.289], [3.635, 8.92, 1.852], [9.399, 4.79, 12.266], [6.958, 1.565, 4.906], [13.002, 6.381, 14.65], [14.529, 14.327, 7.965], [9.885, 12.968, 13.755], [11.943, 14.161, 10.507], [9.77, 4.175, 5.89], [10.548, 0.633, 7.14], [7.788, 10.434, 11.253], [13.045, 13.962, 4.435], [4.42, 1.823, 4.809], [13.612, 2.631, 14.476], [6.248, 2.75, 11.751]], "Te": [[7.102, 10.231, 3.055], [2.269, 8.327, 14.72], [12.956, 7.321, 10.045], [14.434, 3.955, 5.898], [7.918, 6.2, 10.485], [1.024, 4.663, 9.768], [4.84, 2.71, 9.531], [11.547, 14.77, 2.453], [11.846, 14.867, 12.999], [8.014, 0.693, 7.727], [13.153, 3.047, 2.12], [10.399, 2.017, 14.703], [11.551, 13.196, 6.593], [3.508, 0.221, 6.687], [11.961, 4.76, 12.484], [2.73, 7.532, 3.861], [13.865, 12.337, 10.377], [12.037, 9.307, 8.447], [0.325, 4.799, 14.057], [8.798, 2.323, 11.179], [7.598, 10.18, 8.655], [10.144, 9.47, 11.956], [8.675, 13.094, 5.251], [10.541, 1.931, 4.846], [4.387, 12.611, 0.479], [3.831, 5.787, 12.499], [1.725, 9.152, 10.937], [12.229, 1.387, 9.083], [7.128, 4.414, 6.026], [5.615, 9.524, 12.375], [4.21, 10.698, 6.259], [1.46, 0.933, 9.056], [14.331, 11.93, 3.438], [2.991, 12.781, 11.933], [7.594, 11.255, 14.905], [10.059, 7.558, 0.901], [14.932, 0.414, 0.742], [10.525, 7.751, 6.387], [10.69, 4.671, 8.251], [14.166, 10.752, 5.936], [11.82, 11.132, 0.521], [0.423, 12.993, 14.406], [7.017, 6.121, 3.689], [7.792, 5.186, 14.351], [3.261, 11.357, 2.635], [14.984, 1.213, 11.513], [14.951, 0.496, 5.383], [10.027, 12.47, 2.851], [3.364, 4.148, 5.399], [5.61, 1.105, 13.697], [10.633, 5.868, 4.138], [13.63, 8.596, 13.24], [9.506, 3.594, 2.037], [6.099, 13.819, 4.291], [0.592, 3.77, 3.322], [4.774, 6.895, 8.646], [14.104, 7.783, 2.361], [13.867, 6.582, 6.186], [4.341, 13.197, 9.533], [10.865, 9.933, 4.601], [4.008, 4.731, 1.081], [3.303, 0.624, 2.658], [1.185, 7.759, 7.11], [1.221, 12.145, 7.333], [8.076, 13.122, 11.617], [2.903, 1.618, 13.373], [8.615, 14.858, 0.167], [6.992, 2.431, 2.275], [6.245, 8.981, 5.431], [6.143, 8.197, 1.412], [9.932, 12.793, 9.545]]}}, "run_times": ["melt and quench on a learned NEP in LAMMPS, and an anneal on PET-MAD-S 1.6, 6 runs (100 atoms): 954 to 1,323 s each on 4 vCPUs (AMD EPYC).", "r²SCAN+rVV10 relaxation in VASP, 6 runs (100 atoms): 780 to 1,800 s each on 16 vCPUs (AMD EPYC, Intel Xeon).", "r²SCAN response to a field in VASP, with no result, 2 runs: 62 to 106 s each on 16 vCPUs (Intel Xeon).", "r²SCAN+rVV10 elastic constants in VASP, 6 runs (100 atoms): 850 to 1,568 s each on 16 vCPUs (AMD EPYC, Intel Xeon).", "HSE06 levels in VASP, 4 runs (100 atoms): 187 to 1,286 s each on 16 vCPUs (AMD EPYC, Intel Xeon).", "r²SCAN optical spectrum in VASP, 4 runs (100 atoms): 486 to 1,096 s each on 16 vCPUs (AMD EPYC, Intel Xeon).", "r²SCAN response to a field in VASP, 2 runs (100 atoms): 4,077 to 4,292 s each on 16 vCPUs (AMD EPYC).", "r²SCAN+rVV10 force constants in VASP, 2 runs (100 atoms): 515 to 1,008 s each on 16 vCPUs (AMD EPYC, Intel Xeon)."]}